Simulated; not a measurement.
{"material": "amorphous SiO₂/largely crystalline HfO₂ with an oxide layer of 50% Ga and 50% Ta", "family": "dipole layers between amorphous silica and largely crystalline hafnia", "design": {"dopant": "Ta", "codopant": "Ga", "share": 50}, "added_cations_1e14_per_cm2": {"Ga": 3.63, "Ta": 3.63}, "method": "Learned potentials made this structure. NEP89 quenched the two films, and PET-MAD relaxed them, and then, with every mass set to 25 u, melted the middle of the stack at 5000 K, held it at 3200 K for 4.5 ps, cooled it to 1400 K in 9 ps and then to 100 K, and relaxed it. r²SCAN at 500 eV (PAW, Γ point, dipole correction) then relaxed it for up to 12 steps, towards 0.12 eV/Å. Atoms tagged 0 stayed where the potentials put them, and those tagged 2 moved as one body. The undoped stacks' and crystalline oxides' values were calculated beforehand in the DFT code, with the same PAW files. A threshold shift is the vacuum step of a blank, which is the same stack with a layer of HfO₂, less this stack's.", "check_against_measurements": "This method missed its check: for six elements, differences between mean shifts were 0.32 V off, where 0.25 was allowed and predicting no change gives 0.44. That supports a large change's direction, and not its size. The other quantities are unchecked. No measured shift was compared for Ga.", "limits": "There is no silicon channel, gate metal or fixed charge, and the layer was put at the interface by hand. The potentials have no explicit long-range electrostatics. PET-MAD's energies favour large dipoles more than r²SCAN's do, so it probably exaggerates differences between layers. The slab's free faces can set its gap. The melt's height is fixed by an assumed volume for each oxide, which the added thickness mostly repeats.", "note": "This is one small glass. Its step scatters from glass to glass by 0.6 to 1.2 V, depending on the layer, so only the mean of many is a prediction. A state's shares are as the DFT code divides it among the atoms, and another division would give other shares.", "zero_of_the_shifts": "The blank only adds HfO₂ to HfO₂, which should shift nothing, yet its vacuum step lies 0.26 ± 0.05 V from that of the stack with no layer, for an unknown cause. So the zero of these shifts is unsure by about that much, and those from the blank were mostly more negative than the measured ones.", "threshold_shift_of_all_cells_V": {"mean": 0.022, "standard_error": 0.058, "cells": 127, "mean_from_the_stack_with_no_layer": 0.29}, "r2SCAN": {"vacuum_step_hafnia_less_silica_eV": -1.068, "slab_gap_eV": 4.174, "highest_filled_state_shares": {"O": 0.95, "Si": 0.0, "Hf": 0.05, "Ta": 0.0, "Ga": 0.0}, "lowest_empty_state_shares": {"O": 0.38, "Si": 0.01, "Hf": 0.09, "Ta": 0.51, "Ga": 0.02}, "threshold_shift_V": -0.27, "largest_force_left_eV_per_angstrom": 0.081, "dopants": {"Ga": {"effective_coordination_number": 4.19, "oxygen_bond_angstrom": 1.879, "share_of_its_oxygens_on_Si": 0.35, "share_of_its_oxygens_on_Hf": 0.47}, "Ta": {"effective_coordination_number": 5.16, "oxygen_bond_angstrom": 1.94, "share_of_its_oxygens_on_Si": 0.24, "share_of_its_oxygens_on_Hf": 0.57}}, "Si_O_Si_bridges": 43, "oxygens_on_one_Si": 10, "O_O_bonds": 0}, "structure_from_the_learned_potentials": {"cell_angstrom": [10.5, 10.5, 29.0], "elements": "O Si O O O O Si O O O Si O O O Si O O Si O Si O Si O O O Si O Si Si O Si Si O O O O Si O O O O O Si O O O O O Si Si Si Si O O O O O O O O Si O O Si Si Si O O Si O Si O Hf O O O Hf Hf Hf O O O Hf Hf O O O Hf Hf O O Hf O O O O Hf O O Hf Hf Hf O O O O O O Hf O Hf O O O O O Hf O Hf Hf O Hf O Hf O O O O O O Hf O Hf O O O O O Hf Hf O O O O O Ta O Ta O Ga O O O O O O O Ta Ga O O Ga Ta O Ga O O O", "tags": "101011110110010110111010100010111101110000100001001010100100000101101100222222211122122112121111122112221122211121212121212121212211221212111211111111111111111111111111", "positions_angstrom": [[8.95, 6.058, 12.904], [9.276, 6.598, 8.846], [1.431, 10.488, 10.618], [2.996, 5.014, 5.128], [9.33, 3.434, 12.977], [7.932, 8.322, 12.335], [2.191, 5.22, 12.519], [9.266, 0.614, 10.354], [1.563, 6.036, 6.859], [8.317, 6.727, 10.255], [0.164, 0.901, 11.14], [9.256, 2.443, 7.413], [2.486, 1.594, 8.853], [6.697, 1.069, 11.246], [8.118, 1.306, 7.302], [7.306, 9.367, 10.041], [0.932, 5.394, 13.613], [5.619, 5.34, 8.4], [3.963, 0.798, 11.005], [2.855, 0.397, 9.896], [9.098, 5.009, 15.497], [3.418, 9.474, 7.382], [5.113, 3.077, 11.601], [8.483, 7.932, 8.327], [5.074, 0.979, 13.329], [4.455, 5.193, 5.831], [5.246, 6.572, 5.469], [1.819, 4.564, 6.196], [8.885, 4.686, 12.056], [4.248, 5.209, 7.489], [5.212, 1.469, 11.773], [0.637, 3.848, 10.31], [0.376, 3.199, 15.11], [9.771, 4.644, 10.681], [0.328, 7.123, 8.792], [5.752, 7.506, 11.018], [8.896, 7.616, 13.462], [1.76, 4.778, 11.008], [0.644, 3.569, 8.7], [4.739, 2.2, 7.546], [10.146, 8.079, 6.418], [4.772, 8.794, 6.807], [7.352, 7.96, 10.862], [6.522, 4.073, 7.88], [7.016, 1.912, 6.268], [3.622, 9.763, 8.985], [6.17, 6.789, 7.927], [7.401, 4.344, 11.516], [5.922, 2.996, 6.789], [5.887, 7.631, 6.554], [7.658, 0.448, 10.095], [8.675, 8.676, 6.902], [10.29, 0.812, 12.718], [8.685, 10.321, 6.95], [0.7, 2.405, 10.98], [0.257, 4.085, 6.093], [2.465, 3.141, 6.717], [3.08, 4.034, 13.145], [2.119, 8.528, 7.236], [7.323, 1.287, 8.717], [10.026, 3.853, 7.546], [3.101, 0.407, 6.65], [5.366, 3.873, 5.529], [4.692, 7.05, 12.184], [0.922, 7.451, 7.298], [0.206, 4.838, 15.012], [5.357, 5.554, 12.592], [9.201, 5.213, 7.947], [5.839, 4.479, 11.373], [5.354, 5.125, 9.971], [3.167, 1.871, 7.397], [7.318, 8.254, 6.064], [9.956, 2.242, 22.342], [8.601, 9.246, 23.802], [3.351, 5.742, 23.812], [8.601, 5.742, 23.804], [9.969, 5.741, 22.335], [7.3, 3.989, 23.441], [9.969, 9.243, 22.334], [9.83, 3.906, 18.298], [4.475, 2.224, 20.175], [1.975, 9.271, 19.805], [2.054, 7.492, 23.442], [7.306, 7.492, 23.434], [0.982, 5.682, 16.212], [8.543, 0.506, 21.852], [6.151, 2.244, 23.87], [7.292, 3.788, 16.006], [8.343, 7.446, 19.635], [3.293, 3.984, 21.861], [1.816, 0.606, 18.078], [2.046, 0.494, 23.449], [3.504, 5.811, 17.605], [7.166, 5.649, 19.596], [6.664, 5.624, 16.553], [10.336, 8.338, 13.553], [5.797, 9.37, 18.671], [0.899, 2.242, 23.872], [5.822, 3.99, 22.057], [0.585, 2.225, 18.642], [3.208, 4.026, 19.7], [4.717, 5.742, 22.34], [0.573, 3.99, 22.059], [6.161, 5.747, 23.862], [4.481, 9.354, 20.27], [9.708, 2.203, 20.205], [3.305, 7.494, 21.858], [5.821, 0.496, 22.058], [4.705, 2.244, 22.349], [9.831, 0.53, 18.233], [3.119, 0.523, 19.748], [4.457, 5.843, 20.185], [6.162, 9.241, 23.864], [7.223, 9.218, 20.08], [5.832, 7.494, 22.046], [9.745, 9.062, 19.879], [7.3, 0.495, 23.441], [4.952, 3.951, 18.504], [4.716, 9.244, 22.342], [0.685, 9.412, 18.195], [3.342, 2.245, 23.83], [3.03, 7.452, 19.773], [8.544, 3.983, 21.853], [8.353, 3.943, 19.712], [0.91, 5.746, 23.866], [9.696, 5.751, 20.168], [3.35, 9.245, 23.814], [1.796, 3.864, 18.212], [0.573, 0.496, 22.058], [3.292, 0.506, 21.863], [5.549, 6.018, 18.318], [1.101, 8.622, 16.28], [2.048, 3.989, 23.448], [8.593, 2.244, 23.821], [7.94, 2.002, 14.9], [0.584, 7.493, 22.049], [1.96, 2.229, 20.094], [8.556, 7.494, 21.848], [8.424, 0.439, 19.705], [0.531, 5.555, 18.527], [7.038, 0.497, 18.225], [0.909, 9.24, 23.865], [1.92, 5.67, 20.04], [9.406, 6.915, 17.87], [4.478, 7.819, 18.354], [2.613, 6.862, 16.37], [4.82, 8.253, 13.252], [5.829, 2.162, 18.551], [5.897, 3.622, 14.476], [5.978, 1.538, 14.9], [5.459, 10.369, 15.534], [1.592, 7.381, 18.233], [7.138, 2.217, 20.044], [2.423, 10.08, 14.095], [3.683, 8.389, 15.832], [10.314, 0.482, 15.242], [5.783, 2.369, 16.556], [9.745, 1.915, 14.208], [8.253, 6.712, 16.413], [4.584, 0.582, 18.318], [7.431, 3.366, 17.947], [4.445, 4.617, 14.15], [4.158, 9.542, 14.472], [3.108, 6.6, 12.167], [0.725, 9.475, 14.677], [3.544, 5.94, 15.024], [8.17, 7.684, 14.914], [6.96, 7.723, 18.036]]}, "structure_after_r2SCAN": {"cell_angstrom": [10.5, 10.5, 29.0], "elements": "O Si O O O O Si O O O Si O O O Si O O Si O Si O Si O O O Si O Si Si O Si Si O O O O Si O O O O O Si O O O O O Si Si Si Si O O O O O O O O Si O O Si Si Si O O Si O Si O Hf O O O Hf Hf Hf O O O Hf Hf O O O Hf Hf O O Hf O O O O Hf O O Hf Hf Hf O O O O O O Hf O Hf O O O O O Hf O Hf Hf O Hf O Hf O O O O O O Hf O Hf O O O O O Hf Hf O O O O O Ta O Ta O Ga O O O O O O O Ta Ga O O Ga Ta O Ga O O O", "tags": "101011110110010110111010100010111101110000100001001010100100000101101100222222211122122112121111122112221122211121212121212121212211221212111211111111111111111111111111", "positions_angstrom": [[9.044, 5.952, 12.9], [9.276, 6.598, 8.846], [1.478, 10.424, 10.557], [2.996, 5.014, 5.128], [9.495, 3.326, 12.976], [8.12, 8.267, 12.35], [2.441, 5.07, 12.443], [9.33, 0.616, 10.234], [1.563, 6.036, 6.859], [8.391, 6.698, 10.258], [0.216, 0.841, 11.044], [9.256, 2.443, 7.413], [2.486, 1.594, 8.853], [6.771, 0.998, 11.247], [8.118, 1.306, 7.302], [7.411, 9.34, 10.062], [1.179, 5.265, 13.514], [5.619, 5.34, 8.4], [4.009, 0.807, 10.987], [2.893, 0.4, 9.89], [9.508, 4.876, 15.449], [3.418, 9.474, 7.382], [5.261, 3.023, 11.535], [8.483, 7.932, 8.327], [5.19, 0.934, 13.31], [4.455, 5.193, 5.831], [5.246, 6.572, 5.469], [1.819, 4.564, 6.196], [9.042, 4.577, 12.067], [4.248, 5.209, 7.489], [5.288, 1.422, 11.757], [0.763, 3.802, 10.301], [0.732, 3.018, 14.975], [9.976, 4.67, 10.737], [0.328, 7.123, 8.792], [5.896, 7.474, 11.013], [9.125, 7.514, 13.426], [2.005, 4.614, 10.935], [0.644, 3.569, 8.7], [4.739, 2.2, 7.546], [10.146, 8.079, 6.418], [4.772, 8.794, 6.807], [7.481, 7.942, 10.893], [6.522, 4.073, 7.88], [7.016, 1.912, 6.268], [3.622, 9.763, 8.985], [6.17, 6.789, 7.927], [7.597, 4.211, 11.405], [5.922, 2.996, 6.789], [5.887, 7.631, 6.554], [7.716, 0.425, 10.07], [8.675, 8.676, 6.902], [10.36, 0.642, 12.602], [8.685, 10.321, 6.95], [0.764, 2.345, 10.951], [0.257, 4.085, 6.093], [2.465, 3.141, 6.717], [3.325, 3.895, 13.098], [2.119, 8.528, 7.236], [7.323, 1.287, 8.717], [10.026, 3.853, 7.546], [3.101, 0.407, 6.65], [5.366, 3.873, 5.529], [4.897, 6.92, 12.174], [0.922, 7.451, 7.298], [0.579, 4.653, 14.941], [5.624, 5.451, 12.552], [9.201, 5.213, 7.947], [6.036, 4.394, 11.306], [5.445, 5.108, 9.976], [3.167, 1.871, 7.397], [7.318, 8.254, 6.064], [10.629, 1.982, 22.202], [9.274, 8.986, 23.662], [4.023, 5.482, 23.672], [9.274, 5.482, 23.664], [10.642, 5.481, 22.195], [7.972, 3.73, 23.301], [10.641, 8.983, 22.193], [10.445, 3.63, 18.16], [5.142, 1.956, 20.036], [2.64, 9.005, 19.682], [2.727, 7.232, 23.302], [7.979, 7.233, 23.293], [1.47, 5.407, 16.12], [9.215, 0.246, 21.712], [6.824, 1.984, 23.73], [7.71, 3.641, 15.873], [8.988, 7.191, 19.513], [3.965, 3.725, 21.721], [2.442, 0.329, 17.948], [2.719, 0.234, 23.309], [4.06, 5.668, 17.42], [7.789, 5.424, 19.462], [7.08, 5.443, 16.401], [10.6, 8.18, 13.435], [6.442, 9.136, 18.522], [1.571, 1.982, 23.732], [6.494, 3.73, 21.917], [1.233, 1.96, 18.504], [3.807, 3.751, 19.583], [5.389, 5.483, 22.2], [1.246, 3.73, 21.919], [6.834, 5.488, 23.722], [5.171, 9.171, 20.138], [10.364, 1.953, 20.068], [3.978, 7.234, 21.718], [6.493, 0.236, 21.917], [5.377, 1.984, 22.209], [10.446, 0.275, 18.109], [3.77, 0.246, 19.607], [5.059, 5.559, 20.067], [6.835, 8.981, 23.723], [7.882, 8.973, 19.911], [6.504, 7.234, 21.906], [10.408, 8.807, 19.768], [7.972, 0.235, 23.301], [5.5, 3.722, 18.382], [5.389, 8.984, 22.201], [1.281, 9.156, 18.11], [4.015, 1.985, 23.69], [3.636, 7.166, 19.652], [9.216, 3.723, 21.713], [8.984, 3.706, 19.566], [1.582, 5.486, 23.726], [10.332, 5.486, 20.036], [4.023, 8.985, 23.674], [2.425, 3.597, 18.071], [1.245, 0.237, 21.918], [3.964, 0.246, 21.723], [6.125, 5.75, 18.224], [1.471, 8.357, 16.161], [2.721, 3.73, 23.308], [9.266, 1.984, 23.681], [8.267, 1.799, 14.804], [1.256, 7.233, 21.909], [2.613, 1.961, 19.957], [9.229, 7.235, 21.708], [9.053, 0.214, 19.571], [1.13, 5.284, 18.38], [7.663, 0.296, 18.092], [1.581, 8.98, 23.725], [2.537, 5.401, 19.889], [9.998, 6.638, 17.761], [5.164, 7.546, 18.341], [3.059, 6.686, 16.243], [5.041, 8.077, 13.285], [6.436, 1.926, 18.429], [6.22, 3.455, 14.389], [6.303, 1.415, 14.788], [5.903, 10.218, 15.38], [2.162, 7.152, 18.125], [7.794, 1.996, 19.9], [2.73, 9.88, 14.08], [4.101, 8.284, 15.902], [10.674, 0.306, 15.13], [6.263, 2.191, 16.475], [10.045, 1.733, 14.131], [8.678, 6.601, 16.392], [5.21, 0.334, 18.158], [7.99, 3.207, 17.796], [4.752, 4.429, 14.052], [4.479, 9.409, 14.475], [3.338, 6.451, 12.079], [1.023, 9.253, 14.595], [3.938, 5.868, 14.816], [8.517, 7.607, 14.921], [7.626, 7.501, 17.854]]}, "run_times": ["melt and quench of 2 cells with the learned potential PET-MAD, 64 runs (168 atoms): 1,980 to 5,431 s each on 4 vCPUs (AMD EPYC, Intel Xeon).", "r²SCAN relaxation, 128 runs (168 atoms): 87 to 1,129 s each on 16 vCPUs (AMD EPYC, Intel Xeon).", "HSE06 single point, 4 runs (168 atoms): 411 to 964 s each on 16 vCPUs (AMD EPYC, Intel Xeon)."]}